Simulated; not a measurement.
{"formula": "Ag2HgSnF8", "space_group": "P2/m", "property": "effective masses", "method": {"name": "r²SCAN without spin–orbit coupling or phonons, as the bare bands' conductivity masses, averaged over each edge's carriers at 300 K", "program": "The DFT code and BoltzTraP2 26.3.1"}, "notes": ["A carrier's mass is the harmonic mean over directions.", "The distance to the next band is the least at one k-point, among the states within 0.1 eV of the edge.", "Spin–orbit coupling on its heavy atoms can change the masses markedly.", "Values are capped at 50 mₑ. A heavier mass is only rough, and the interpolation's noise can make it far too light.", "The remaining notes are on the crystal's structure and ground state.", "r²SCAN puts Cu's and Ag's filled d levels too high, so such a compound's gap is typically 1 to 2 eV too narrow, and can close."], "caution": "Some of these results are doubtful; see the notes after them.", "values": {"electron_mass_mₑ": 0.56, "electron_masses_by_direction_mₑ": {"at 5° from [101]": 0.44, "along b": 0.62, "along [10−1]": 0.67}, "electron_density_of_states_mass_mₑ": 0.56, "effective_density_of_conduction_states_at_300_K_per_cm3": 1.1e+19, "conduction_bottom_at": "Γ", "distance_to_the_next_conduction_band_eV": 2.65, "hole_mass_mₑ": 6.6, "hole_masses_by_direction_mₑ": {"along b": 3.0, "along [101]": 8.7, "at 4° from [10−1]": "over 50"}, "hole_density_of_states_mass_mₑ": 12, "effective_density_of_valence_states_at_300_K_per_cm3": 9.9e+20, "valence_top_at": "Γ", "distance_to_the_next_valence_band_eV": 0.05}, "structure": {"cell": {"a": 4.941, "b": 7.449, "c": 5.289, "beta": 93.52}, "sites": [["Ag", "2i", 0, 0.2542, 0], ["Hg", "1g", 0.5, 0, 0.5], ["Sn", "1h", 0.5, 0.5, 0.5], ["F", "2m", 0.1767, 0, 0.2449], ["F", "2n", 0.1667, 0.5, 0.2753], ["F", "4o", 0.3588, 0.3043, 0.7103]], "relaxed_in": "r²SCAN", "starting_structure": "a calculated one from the Alexandria database"}, "ground_state": {"method": "r²SCAN", "program": "dft", "energy_above_hull_meV_per_atom": 23, "magnetic_order": "none"}, "notes_on_the_results": {"notes": ["Holes, whose edge lies at Γ: 3.00 mₑ along b, 8.68 along [101] and over 330 at 4° from [10−1], with a harmonic mean of 6.64. Their density-of-states mass, with all bands and valleys, is 11.6 mₑ. At the edge's own wavevector, the next band lies 0.29 eV lower. Among the states within 0.1 eV of the edge, that vertical distance falls to about 0.05 eV.", "The gap of these bands, 1.16 eV, is well under HSE06's with spin–orbit coupling, 2.60, so their edges may be other states than the real ones, or have other shapes."], "on_the_method": {"known_error": "We have no test on bands as narrow as its holes', whose masses depend strongly on the functional, and whose real carriers often hop as small polarons."}}, "run_times": {"this_property": ["r²SCAN single point with band energies, 5 runs (12 atoms, 48 k-points): from 5 s (bands at 176 k-points) to 23 s (bands at 320 k-points) on 16 vCPUs, summing to 54 s.", "r²SCAN single point with band energies (12 atoms, 48 k-points, bands at 26 k-points): 11 s on 4 vCPUs (AMD EPYC).", "BoltzTraP2, band interpolation and Boltzmann transport (12 atoms, 5 bands, 548 irreducible k-points): 38 s on 4 vCPUs (AMD EPYC).", "Together these used 18 vCPU-minutes."]}}